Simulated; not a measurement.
{"material": "amorphous Ge₁₉Se₈₁", "family": "infrared chalcogenide glasses", "design": {"base": "Se", "second": "Ge", "second_percent": 19, "third": null, "third_percent": 0, "fourth": null, "fourth_percent": 0}, "nominal_atomic_percent": {"Ge": 19.0, "Se": 81.0}, "method": "One cell of this glass, which learned potentials quenched from the melt and DFT then relaxed. One cell's values scatter about the glass's. The melts were cooled under a load, which was chosen to bring six trial glasses near their measured densities. So fast a quench leaves more disorder than a real glass has, and the composition may really crystallise or unmix. VASP then calculated the cells in r²SCAN+rVV10 at one k-point, without spin. A cell counts as relaxed if no force is over 0.15 eV/Å. A learned potential proposes how the ions follow a strain or a field, and directions in which it slides are pinned. That can leave one cell's modulus a fifth too high. The moduli are Voigt's averages, an upper bound. Neighbours are counted within 0.4 Å of the sum of their covalent radii but not across four-membered rings, and their means are over the atoms. The mean bond length averages each kind of bond's median. The formation energy is from the elements' crystals and molecules, whose runs had their own cutoff and k-meshes, with no correction. The electrons' responses are plain r²SCAN's. The spectrum is of independent electrons on a finer mesh, with the empty bands raised by HSE06's shift. Tauc's line is fitted where α is 100,000 to 400,000 per cm. The index is at 1550 nm, from that spectrum alone. The index leaves out the defects' absorption, below the Tauc gap or under 0.25 eV in r²SCAN. A nearly gapless cell's index can be a fifth from the others'.", "check_against_measurements": {"summary": "Against measurements on chalcogenide films and glasses, this method's mean error, and its root-mean-square error in a change, were: density 3% low and 4% (32 cases, and 1 with no value); Young's modulus 14% low and 20% (32 cases); index 7% high and 11% (18 cases); dielectric constant κ 4% high and 24% (8 cases, and 2 with no value); Tauc gap 22% low and 29% (27 cases). Over amorphous materials of all sorts, they were 1% high and 2% for 50 bond lengths, and 1% high and 13% for 53 coordination numbers. Between like materials the Tauc gap did no better than predicting no change. There were too few cases to judge dielectric constant κ. No formation energy or thermal conductivity was compared.", "properties": {"density": {"bar": "met", "least_change_taken_as_resolved": "10%"}, "Young's modulus": {"bar": "missed, with an error in a change of 20%, against a bar of 13% and 44% for predicting no change", "least_change_taken_as_resolved": "22%"}, "refractive index": {"bar": "missed, with an error in a change of 11%, against a bar of 3.5% and 22% for predicting no change", "least_change_taken_as_resolved": "13%"}, "mean bond length": {"bar": "missed, with an error in a change of 2.7% among films, against a bar of 2% and 22% for predicting no change", "least_change_taken_as_resolved": "4%"}, "mean coordination number": {"bar": "missed, with an error in a change of 13% (15% among films), against a bar of 10% and 69% for predicting no change", "least_change_taken_as_resolved": "17%"}}, "failed": {"Tauc gap, between like materials": "an error in a change of 29%, against a bar of 9% and 24% for predicting no change"}}, "atoms_in_the_cell": {"Ge": 19, "Se": 81}, "density_g_per_cm3": 4.035, "youngs_modulus_gpa": 10.917, "mean_coordination": 2.38, "mean_bond_length_angstrom": 2.373, "formation_energy_ev_per_atom": -0.08, "static_dielectric_constant": 7.454, "refractive_index": 2.443, "tauc_gap_ev": 1.8, "bulk_modulus_gpa": 9.874, "shear_modulus_gpa": 4.149, "electronic_dielectric_constant": 5.924, "hse06_gap_between_levels_at_gamma_ev": 1.855, "failures": [], "structure_from_the_learned_potential": {"cubic_cell_side_angstrom": 14.613, "positions_angstrom": {"Ge": [[12.127, 9.931, 0.134], [2.434, 10.31, 10.347], [10.663, 5.175, 10.902], [2.504, 14.396, 1.758], [0.329, 3.769, 6.654], [12.535, 6.168, 7.779], [7.329, 10.242, 9.342], [6.156, 4.194, 5.227], [10.155, 8.306, 9.18], [8.134, 14.375, 1.767], [1.974, 1.543, 4.693], [6.038, 13.421, 9.805], [5.572, 4.443, 14.465], [11.291, 13.323, 14.081], [6.965, 9.984, 2.204], [11.313, 4.392, 14.3], [8.645, 3.3, 13.23], [8.499, 2.086, 4.151], [0.663, 10.434, 12.764]], "Se": [[13.202, 0.753, 6.321], [11.367, 6.316, 5.686], [6.463, 2.433, 13.478], [1.845, 3.931, 4.836], [3.323, 3.95, 0.443], [6.414, 10.455, 11.52], [4.153, 8.508, 3.56], [6.857, 8.031, 8.699], [0.672, 12.764, 13.173], [1.836, 12.1, 2.198], [12.472, 4.298, 1.763], [9.672, 7.292, 11.253], [7.974, 8.25, 3.478], [5.843, 6.237, 12.879], [1.716, 11.948, 4.512], [8.729, 8.693, 14.191], [7.546, 2.051, 2.001], [6.289, 11.903, 8.0], [13.527, 0.218, 8.574], [10.488, 2.174, 14.262], [9.671, 10.605, 9.404], [8.797, 0.659, 8.232], [14.26, 8.97, 14.304], [3.724, 8.654, 9.224], [8.788, 7.469, 7.427], [12.539, 4.974, 12.38], [10.746, 8.055, 0.665], [2.065, 0.977, 13.192], [6.771, 1.004, 9.309], [3.755, 14.396, 14.33], [2.511, 12.402, 9.177], [3.821, 0.74, 3.494], [5.55, 5.758, 6.908], [7.267, 12.632, 11.685], [6.186, 8.692, 4.945], [7.165, 0.593, 5.475], [13.303, 6.423, 2.143], [14.098, 12.589, 5.171], [2.858, 7.457, 5.975], [12.658, 13.2, 1.404], [11.611, 13.55, 9.107], [3.783, 13.778, 10.537], [10.622, 1.078, 3.895], [12.055, 8.253, 4.524], [12.401, 0.304, 12.672], [3.022, 10.021, 12.626], [6.086, 13.155, 1.815], [2.841, 3.171, 12.877], [6.458, 11.762, 3.699], [2.33, 0.661, 6.896], [13.256, 10.976, 6.67], [9.459, 13.654, 3.639], [12.485, 8.241, 8.857], [0.668, 1.234, 1.362], [10.267, 0.534, 10.135], [1.378, 2.313, 8.265], [8.984, 14.027, 14.174], [0.271, 5.808, 7.841], [11.301, 10.136, 5.695], [1.073, 6.427, 1.748], [14.596, 0.796, 3.611], [4.808, 3.908, 10.101], [13.756, 13.404, 11.5], [5.467, 2.102, 6.13], [0.1, 9.921, 10.523], [8.931, 3.531, 10.923], [3.561, 9.46, 7.02], [3.917, 4.452, 8.049], [9.116, 5.411, 14.24], [4.099, 5.794, 11.435], [8.515, 4.266, 5.011], [12.731, 3.083, 6.088], [4.933, 9.161, 1.377], [1.104, 8.471, 2.884], [11.865, 11.133, 2.163], [6.732, 5.292, 1.751], [8.197, 10.8, 0.374], [4.974, 4.998, 3.303], [11.35, 4.392, 8.781], [11.278, 11.211, 12.958], [0.716, 7.857, 5.127]]}}, "structure_relaxed_by_dft": {"cubic_cell_side_angstrom": 14.737, "positions_angstrom": {"Ge": [[12.237, 10.007, 0.114], [2.456, 10.416, 10.399], [10.73, 5.249, 10.989], [2.518, 14.531, 1.83], [0.322, 3.801, 6.734], [12.643, 6.193, 7.859], [7.409, 10.292, 9.394], [6.195, 4.16, 5.279], [10.225, 8.347, 9.228], [8.217, 14.506, 1.779], [1.963, 1.592, 4.751], [6.121, 13.464, 9.909], [5.663, 4.47, 14.619], [11.361, 13.406, 14.198], [7.025, 10.143, 2.158], [11.404, 4.457, 14.387], [8.715, 3.383, 13.346], [8.569, 2.08, 4.175], [0.684, 10.516, 12.847]], "Se": [[13.264, 0.778, 6.441], [11.492, 6.301, 5.755], [6.543, 2.473, 13.564], [1.859, 3.98, 4.926], [3.399, 4.012, 0.405], [6.526, 10.475, 11.593], [4.228, 8.632, 3.537], [6.928, 8.075, 8.71], [0.702, 12.847, 13.261], [1.799, 12.243, 2.216], [12.589, 4.381, 1.716], [9.731, 7.378, 11.325], [8.034, 8.38, 3.417], [5.941, 6.251, 12.994], [1.641, 12.0, 4.522], [8.831, 8.781, 14.367], [7.674, 2.07, 1.986], [6.365, 11.991, 8.072], [13.558, 0.253, 8.709], [10.564, 2.224, 14.341], [9.752, 10.662, 9.42], [8.836, 0.774, 8.387], [14.368, 9.037, 14.371], [3.735, 8.765, 9.262], [8.87, 7.53, 7.45], [12.616, 5.074, 12.462], [10.831, 8.162, 0.754], [2.115, 0.973, 13.384], [6.78, 0.964, 9.455], [3.761, 14.456, 14.52], [2.54, 12.552, 9.297], [3.824, 0.722, 3.595], [5.497, 5.779, 6.885], [7.366, 12.662, 11.779], [6.266, 8.76, 4.912], [7.22, 0.572, 5.459], [13.448, 6.5, 2.11], [14.167, 12.71, 5.202], [2.862, 7.569, 6.004], [12.764, 13.284, 1.374], [11.664, 13.691, 9.245], [3.889, 13.759, 10.738], [10.699, 1.052, 3.921], [12.198, 8.242, 4.594], [12.499, 0.24, 12.784], [3.051, 10.106, 12.683], [6.136, 13.324, 1.854], [3.01, 3.11, 12.977], [6.512, 11.897, 3.69], [2.269, 0.666, 6.925], [13.316, 11.102, 6.689], [9.535, 13.755, 3.647], [12.572, 8.282, 8.912], [0.7, 1.268, 1.407], [10.335, 0.597, 10.26], [1.308, 2.315, 8.328], [9.066, 14.155, 14.298], [0.254, 5.83, 7.951], [11.411, 10.162, 5.692], [1.123, 6.572, 1.876], [14.699, 0.865, 3.649], [4.979, 3.923, 10.174], [13.847, 13.436, 11.614], [5.56, 2.093, 6.244], [0.102, 10.033, 10.594], [8.988, 3.615, 11.027], [3.676, 9.532, 7.027], [3.995, 4.445, 8.139], [9.227, 5.5, 14.35], [4.196, 5.73, 11.566], [8.558, 4.267, 5.049], [12.837, 3.11, 6.148], [4.983, 9.288, 1.352], [1.019, 8.63, 2.959], [12.021, 11.206, 2.154], [6.739, 5.375, 1.817], [8.3, 10.944, 0.337], [5.006, 5.049, 3.371], [11.436, 4.436, 8.88], [11.3, 11.282, 13.091], [0.688, 8.012, 5.225]]}}, "run_times": ["melt and quench on a learned NEP in LAMMPS, and an anneal on PET-MAD-S 1.6, 6 runs (100 atoms): 662 to 1,177 s each on 4 vCPUs (AMD EPYC, Intel Xeon).", "r²SCAN+rVV10 relaxation in VASP, 6 runs (100 atoms): 343 to 1,573 s each on 16 vCPUs (AMD EPYC, Intel Xeon).", "r²SCAN response to a field in VASP, 4 runs (100 atoms): 1,077 to 2,618 s each on 16 vCPUs (AMD EPYC, Intel Xeon).", "r²SCAN+rVV10 force constants in VASP, 4 runs (100 atoms): 422 to 824 s each on 16 vCPUs (AMD EPYC, Intel Xeon).", "r²SCAN+rVV10 elastic constants in VASP, 6 runs (100 atoms): 700 to 1,347 s each on 16 vCPUs (AMD EPYC, Intel Xeon).", "HSE06 levels in VASP, 4 runs (100 atoms): 149 to 388 s each on 16 vCPUs (AMD EPYC, Intel Xeon).", "r²SCAN optical spectrum in VASP, 4 runs (100 atoms): 370 to 726 s each on 16 vCPUs (AMD EPYC, Intel Xeon)."]}